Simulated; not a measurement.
{"formula": "Ag2F", "space_group": "P-3m1", "property": "Bader charges", "method": {"name": "r²SCAN, with Bader's analysis of the density", "program": "our DFT code", "known_error": "In our tests on over 100 crystals, our DFT code's and VASP's mean charges of an element differed by 0.01 e in the median, and by about 0.3 e at most, in perchlorates, where our DFT code's match a calculation with all the electrons."}, "notes": ["A Bader charge is not an oxidation state: in a salt it's usually smaller, and in an alloy it also counts how the atoms share the space.", "Our own script averages the atoms' charges, and gives any maximum of the density on a bond between two like atoms of a non-metal or metalloid to those atoms.", "Electrons between the atoms, as in an electride, count as an atom's unless the density has a maximum there."], "structure": {"cell": {"a": 2.995, "c": 5.723}, "sites": [["Ag", "2d", "1/3", "2/3", 0.3068], ["F", "1a", 0, 0, 0]], "relaxed_in": "r²SCAN", "starting_structure": "a measured one from the Crystallography Open Database"}, "values": {"mean_charges_e": {"Ag": 0.37, "F": -0.75}, "mean_basin_volumes_Å3": {"Ag": 16.6, "F": 11.3}}, "ground_state": {"method": "r²SCAN", "program": "our DFT code", "energy_above_hull_meV_per_atom": 0, "magnetic_order": "none"}, "run_times": {"this_property": ["Our DFT code, r²SCAN single point with Bader charges (3 atoms, 5,808 k-points): 6 s on 4 vCPUs (AMD EPYC)."]}}